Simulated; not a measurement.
{"formula": "MnCu6Au5", "space_group": "Immm", "property": "magnetocrystalline anisotropy and orbital moments", "method": {"name": "r²SCAN with spin–orbit coupling, in the projected form, by second variation, summed by tetrahedra", "program": "dft", "known_error": "On 20 ferromagnetic metals in our tests, given their measured structures and orders, it had the measured easy direction for 16 and the anisotropy constant within a factor of two for 10, but another order can reverse its sign. r²SCAN has no unique form for spins that can tilt. On 60 random magnets with small cells, in the DFT code but with smearing, older PAW data and coarser k-meshes, the spin–orbit part in its multicollinear form, which we trust less, differed from the projected form's by a median of 21%, and had the other sign for 6. In the projected form, second variation came within 10% of self-consistent runs for 56 of the 58 of those that had both."}, "notes": ["The anisotropy field is 2K/M, the magnetic hardness is √(K/μ₀M²), and the bound on the energy product is for a coercivity as large as that field.", "With so heavy an element, second variation can be a third off a self-consistent result.", "The anisotropy is for 0 K, and includes the dipolar energy. We haven't tested the orbital moments against measurements.", "An element's sites are numbered as they come in the structure.", "The remaining notes are on the crystal's structure and ground state.", "r²SCAN can give a metal moments that are too large, or that the real one lacks, and can choose the wrong order."], "caution": "The crystal's structure or ground state is in some doubt; see the notes after the results.", "values": {"anisotropy_constant_MJ_per_m3": 1.17, "anisotropy_energy_meV_per_magnetic_atom": 1.3, "easy_axis": "b", "hard_axis": "c", "direction_is_clear_of_the_k_point_error": true, "anisotropy_field_T": 10, "magnetic_hardness_parameter": 4.15, "bound_on_the_energy_product_kJ_per_m3": 17, "spin_magnetisation_T": 0.29, "orbital_moments_μB": {"spins along b": {"Mn": -0.005, "Cu1": 0.002, "Au3": 0.014}, "spins along a": {"Mn": 0.011, "Cu1": 0.002, "Au3": 0.011}}}, "structure": {"cell": {"a": 3.94, "b": 7.298, "c": 11.975}, "sites": [["Mn", "2a", 0, 0, 0], ["Cu", "4h", 0, 0.2464, 0.5], ["Cu", "8l", 0, 0.251, 0.1664], ["Au", "2d", 0.5, 0, 0.5], ["Au", "4i", 0, 0, 0.33], ["Au", "4j", 0.5, 0, 0.1578]], "relaxed_in": "r²SCAN", "starting_structure": "a calculated one from the Alexandria database"}, "ground_state": {"method": "r²SCAN", "program": "dft", "energy_above_hull_meV_per_atom": 33, "magnetic_order": "ferromagnetic", "kind_of_order_is_decided_in_this_method": false}, "notes_on_the_results": {"notes": ["Spin–orbit coupling is added to the collinear state by second variation. In r²SCAN the spin moments within atomic spheres are Mn 4.11, Au3 0.03 μB.", "The easiest direction is b. Spins along a cost 1.26 meV per magnetic atom more, and along c, the hardest, 1.45. The barrier between the first two is K = 1.17 MJ/m³, to within about 0.07 from the k-points and how they are summed.", "In meV per magnetic atom, the energy along a less that along b is made of +1.26 from spin–orbit coupling in second variation with smearing, +0.04 from removing the smearing and −0.04 from the dipolar fields between the atoms (without a sample's shape). Half the change in each element's spin–orbit energy is Mn −0.04, Cu −0.04, Au +1.36. That splits what two elements cause together equally between them, and would add up to the first part if second order were exact.", "Orbital moments are means over a site's atoms, projected on orthogonalised (Löwdin) atomic orbitals, in second variation, and positive where parallel to the atom's spin.", "The dipolar part is summed over the spin density of the run without spin–orbit coupling. It leaves out each atom's field on itself, taking an atom to be all the points that lie nearest to it. With touching spheres as the atoms, it would be −0.03 meV per magnetic atom, in place of −0.04.", "In its projected form, r²SCAN sees the spin density only along the direction that is being tested, so a tilt of the spins away from that direction has no exchange field.", "The finest k-mesh has 10,125 points. The directions' energies are summed on it by tetrahedra, which have no smearing but converge more slowly with the k-mesh. The density, the spin and orbital moments and the elements' shares have a Gaussian smearing of 0.1 eV. The PAW data and the cutoff, of 528 eV, are the defaults of the DFT code.", "The remaining notes are on the crystal's structure and ground state.", "The magnetic order is undecided, since the lowest states are too close to rank with confidence."]}, "run_times": {"this_property": ["r²SCAN single point (12 atoms, 375 k-points, spin-polarised): 31 s on 8 vCPUs (Intel Xeon).", "NumPy and SciPy, dipolar sum over the spin density: 5 s on 8 vCPUs (Intel Xeon).", "r²SCAN single point with force-theorem magnetic anisotropy, continued from the converged state, 2 runs (12 atoms, 375 k-points, spin-polarised): 5.5 min (3,000-point k-mesh for the non-self-consistent bands) and 14 min (10,125-point k-mesh for the non-self-consistent bands) on 8 vCPUs (Intel Xeon).", "Together these used 2.6 vCPU-hours."]}}